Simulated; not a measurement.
{"formula": "SrTb2Fe2O7", "space_group": "P4_2/mnm", "property": "electric field gradients and quadrupole couplings", "method": {"name": "r²SCAN+U (U = 2.5 eV on Fe)", "program": "our DFT code", "known_error": "In our tests on 74 crystals, none a known magnet or with a U, 83 quadrupole couplings lay typically 10% from the measured ones, but small ones can be far off, and in four salts with nearly degenerate d orbitals Fe's Mössbauer splittings were mostly 1.6 to 3 times too large."}, "notes": ["The gradients are for atoms at rest. Vzz is the tensor's principal value of largest size. A coupling is the size of eQVzz/h, for the isotope's tabulated quadrupole moment Q (Stone, IAEA, INDC(NDS)-0833, 2021). A site's number counts its element's sites in the structure's order.", "The gradients are those of the magnetic state, whose order, uneven filling of the orbitals or slight distortion can give a site a gradient or an asymmetry that the structure's symmetry forbids. Where it makes a site's atoms differ, the largest is given. An NQR line leaves out the hyperfine field of that order, which would split it.", "Any hyperfine field from the 4f moments of Tb is left out.", "The remaining notes are on the crystal's structure and ground state.", "Tb is calculated as trivalent, with its 4f electrons held in the core, so their moment and levels are left out. Its PAW file is pslibrary's, regenerated with an added f projector that was set by agreement with VASP.", "Tb's filled 4f level can really lie above the anions' bands, and narrow the gap greatly.", "In our tests on oxides, the gap in r²SCAN with a U missed measured ones by 0.5 eV on average, and was about as often too wide as too narrow.", "r²SCAN+U can choose the wrong magnetic order, or give one to a crystal that really has none."], "values": {"sites": {"Sr": {"Vzz_1e21_V_per_m2": -6.56, "asymmetry": 0.29, "isotope": "87Sr", "quadrupole_coupling_size_MHz": 48.3, "highest_NQR_line_MHz": 8.0}, "Tb": {"Vzz_1e21_V_per_m2": null}, "Fe": {"Vzz_1e21_V_per_m2": 3.19, "asymmetry": 0.38}, "O1": {"Vzz_1e21_V_per_m2": 4.53, "asymmetry": 0.07, "Vzz_axis": "at right angles to c (towards a neighbouring Fe)", "isotope": "17O", "quadrupole_coupling_size_MHz": 2.8, "highest_NQR_line_MHz": 0.841}, "O2": {"Vzz_1e21_V_per_m2": 3.38, "asymmetry": 0.06, "Vzz_axis": "at right angles to c", "isotope": "17O", "quadrupole_coupling_size_MHz": 2.09, "highest_NQR_line_MHz": 0.627}, "O3": {"Vzz_1e21_V_per_m2": 5.21, "asymmetry": 0.1, "Vzz_axis": "along c (towards a neighbouring Fe)", "isotope": "17O", "quadrupole_coupling_size_MHz": 3.23, "highest_NQR_line_MHz": 0.966}, "O4": {"Vzz_1e21_V_per_m2": 3.5, "asymmetry": 0.11, "Vzz_axis": "at right angles to c (towards a neighbouring Fe)", "isotope": "17O", "quadrupole_coupling_size_MHz": 2.17, "highest_NQR_line_MHz": 0.648}, "O5": {"Vzz_1e21_V_per_m2": -1.3, "asymmetry": 0.2, "Vzz_axis": "at 56° to its shortest bond (to Tb)", "isotope": "17O", "quadrupole_coupling_size_MHz": 0.807, "highest_NQR_line_MHz": 0.24}}}, "structure": {"cell": {"a": 5.514, "c": 19.5}, "sites": [["Sr", "4f", 0.2396, 0.2396, 0], ["Tb", "8j", 0.2235, 0.2235, 0.183], ["Fe", "8j", 0.2411, 0.2411, 0.4006], ["O", "4e", 0, 0, 0.091], ["O", "4e", 0, 0, 0.3713], ["O", "4g", 0.2918, 0.7082, 0], ["O", "8h", 0, 0.5, 0.1105], ["O", "8j", 0.3118, 0.3118, 0.2899]], "relaxed_in": "r²SCAN+U (U = 2.5 eV on Fe)", "starting_structure": "a calculated one from the Materials Project"}, "ground_state": {"method": "r²SCAN+U", "program": "our DFT code", "energy_above_hull_meV_per_atom": 0, "magnetic_order_without_4f_moments": "antiferromagnetic"}, "notes_on_the_results": {"notes": ["In 10²¹ V/m², Vzz comes out as +11.9 (asymmetry 0.71) at Tb. That isn't given as a value, since the 4f electrons are frozen as a round shell, which leaves out their own gradient.", "By Löwdin's projections, O1's p orbital along the axis of Vzz holds 1.66 electrons, and the two across it 1.72 each on average; O3's p orbital along the axis of Vzz holds 1.64 electrons, and the two across it 1.74 each on average; O4's p orbital along the axis of Vzz holds 1.67 electrons, and the two across it 1.72 each on average. These counts move charge from anions to cations, so they compare only between sites with like neighbours, and to about 0.03 electron. In our tests an imbalance of under 0.2 electron followed the gradient poorly."]}, "run_times": {"this_property": ["Our DFT code, r²SCAN+U single point with electric field gradients (48 atoms, 64 k-points, spin-polarised): 1.9 min on 16 vCPUs (AMD EPYC).", "Our DFT code, r²SCAN+U single point (48 atoms, 64 k-points, spin-polarised): 2.2 min on 16 vCPUs (AMD EPYC).", "Together these used 67 vCPU-minutes."]}}